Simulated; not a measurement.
{"formula": "CaLa5Ag4", "space_group": "P4/mmm", "property": "relaxed structure and formation energy", "method": {"name": "r²SCAN", "program": "dft", "known_error": "On alloys and other crystals with few anions or none in our tests, it missed measured formation enthalpies by 0.05 eV per atom and volumes by 1.5% on average. Its competing phases and elements may have used any of our builds. Put on one zero, their energies agreed within 0.13 meV per atom in nine of ten, but about one magnetic run in fifty ended in another state."}, "notes": ["A learned potential took the relaxation's first steps, and DFT finished it. No distortion of lower symmetry was looked for, except any that an order of spins or orbitals brings, so the crystal may be unstable against one.", "The hull is built from a list of measured and predicted phases of these elements, in the same method. Most of those were relaxed by a learned potential and then loosely by DFT, which in a few left the potential's cell as it was.", "In our tests the cohesive energies of 22 transition metals missed by 0.4 eV per atom on average, and a compound carries its elements' errors in proportion.", "The states at the Fermi level are averaged over about 0.1 eV.", "A label such as La1 counts that element's sites, in the structure's order.", "The formation energy is relative to fcc Ca, double hcp La and fcc Ag.", "Our list of phases has no other structure of this formula, so none was compared."], "caution": "Some of these results are doubtful; see the notes after them.", "values": {"formation_energy_eV_per_atom": -0.187, "energy_above_hull_meV_per_atom": 42, "cohesive_energy_eV_per_atom": 3.51, "band_gap_eV": 0.0, "states_at_fermi_level_per_eV_per_atom": 0.95, "unenhanced_sommerfeld_coefficient_mJ_per_K2_per_mol_of_atoms": 2.24, "density_g_per_cm3": 6.33, "volume_Å3_per_atom": 30.61, "magnetic_order": "ferromagnetic", "kind_of_order_is_decided_in_this_method": false, "net_moment_μB_per_formula_unit": 0.8, "dimensions_of_bonding": 3, "is_polar": false, "nearest_neighbours_Å": {"La–Ag": 3.27, "Ca–Ca": 3.81}, "neighbours": {"Ca": "4 Ca at 3.81 Å and 8 La at 3.98 Å [cuboctahedron]", "La1": "8 Ag at 3.31 Å and 6 La (4 at 3.81 and 2 at 3.82 Å)", "La2": "4 Ag at 3.27 Å, 5 La (1 at 3.77 and 4 at 3.81 Å) and 4 Ca at 3.98 Å", "La3": "8 Ag (4 at 3.30 and 4 at 3.31 Å) and 6 La (1 at 3.77, 4 at 3.81 and 1 at 3.82 Å)", "Ag1": "8 La (4 at 3.27 and 4 at 3.31 Å) [cube]", "Ag2": "8 La (4 at 3.30 and 4 at 3.31 Å) [cube]"}, "shortest_distances_of_other_pairs_Å": {"Ag–Ag": 3.81}, "lowest_mixture_of_other_formulas": [{"formula": "La2Ag", "space_group": "Pnma", "share_of_atoms": 0.6, "formation_energy_eV_per_atom": -0.181, "structure_is_by_analogy": true}, {"formula": "CaLaAg2", "space_group": "Fm-3m", "share_of_atoms": 0.4, "formation_energy_eV_per_atom": -0.302, "structure_is_from": "the Materials Project"}], "energy_above_that_mixture_meV_per_atom": 42}, "structure": {"cell": {"a": 3.815, "c": 21.028}, "sites": [["Ca", "1a", 0, 0, 0], ["La", "1d", 0.5, 0.5, 0.5], ["La", "2h", 0.5, 0.5, 0.1392], ["La", "2h", 0.5, 0.5, 0.3184], ["Ag", "2g", 0, 0, 0.2273], ["Ag", "2g", 0, 0, 0.4091]], "relaxed_in": "r²SCAN", "before_relaxation": {"source": "a calculated one from the Alexandria database", "space_group": "P4/mmm", "cell": {"a": 3.822, "c": 20.793}, "sites": [["Ca", "1a", 0, 0, 0], ["La", "1d", 0.5, 0.5, 0.5], ["La", "2h", 0.5, 0.5, 0.1342], ["La", "2h", 0.5, 0.5, 0.3149], ["Ag", "2g", 0, 0, 0.2222], ["Ag", "2g", 0, 0, 0.4074]]}}, "notes_on_the_results": {"notes": ["The magnetic order is undecided, since a rougher run with opposed spins, which are slight within the atomic spheres, ended near or below parallel spins and wasn't followed up. DFT often gives a metal weak moments that the real one lacks, so this one's may not be real.", "In its magnetic order, a distortion shifts atoms by up to 0.05 Å, which is averaged out in the structure that is given."]}, "run_times": {"relaxation_and_ground_state": ["The learned potential PET-MAD, first guess at the structure, which DFT may not use (10 atoms): 10 s on 4 vCPUs (Intel Xeon).", "r²SCAN single point, 11 runs: from 13 s (10 atoms, 100 k-points, light settings) to 2.0 min (20 atoms, 50 k-points, spin-polarised, light settings) on 4 vCPUs (AMD EPYC), summing to 8.1 min.", "r²SCAN single point, 11 runs (spin-polarised): from 26 s (20 atoms, 81 k-points, light settings) to 1.7 min (20 atoms, 200 k-points) on 16 vCPUs (AMD EPYC), summing to 8.0 min.", "r²SCAN relaxation, 6 runs (spin-polarised): from 33 s (10 atoms, 128 k-points, 7 steps) to 3.3 min (20 atoms, 200 k-points, 2 steps) on 16 vCPUs (AMD EPYC), summing to 9.1 min.", "r²SCAN single point with band energies (20 atoms, 200 k-points, bands at 105 k-points, spin-polarised): 5.4 min on 16 vCPUs (AMD EPYC).", "Together these used 6.6 vCPU-hours."]}}